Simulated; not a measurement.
{"formula": "ZrFe4P2", "space_group": "P4_2/mnm", "property": "dilute substitutional solute", "of": {"solute": "Si"}, "method": {"name": "r²SCAN supercell, relaxed in a fixed cell and corrected for its strain", "program": "dft", "known_error": "In pure non-magnetic metals, plain r²SCAN missed 22 measured heats of solution by 0.13 eV on average and up to 0.5, 32 changes of volume by 0.6 Å³ and up to 3.8, with transition metals' the worst, and 18 bindings with a vacancy by 0.07 eV and up to 0.2, and all three heats at saturation were 0.3 to 0.7 eV too high; no compound was checked; no magnet was checked in this functional."}, "notes": ["One atom of Si took the place of one of P or Fe or Zr in a ferromagnetic supercell of 56 atoms that repeats every 9.9 Å, and the atoms were relaxed in the fixed cell. Each of three unlike sites was calculated.", "The remaining notes are on the crystal's structure and ground state.", "r²SCAN can give a metal moments that are too large, or that the real one lacks, and can choose the wrong order."], "caution": "Some of these results are doubtful; see the notes after them.", "structure": {"cell": {"a": 7.029, "c": 3.637}, "sites": [["Zr", "2a", 0, 0, 0], ["Fe", "8i", 0.1598, 0.5898, 0], ["P", "4f", 0.289, 0.289, 0]], "relaxed_in": "r²SCAN", "starting_structure": "a calculated one from the Materials Project"}, "values": {"replaces": "P", "heat_of_solution_from_its_element_eV": -0.44, "chemical_potential_of_the_replaced_atom_for_that_heat_from_its_element_eV": -1.21, "heat_of_solution_at_saturation_eV": 0.48, "change_of_volume_Å3_per_solute_atom": 2.2}, "ground_state": {"method": "r²SCAN", "program": "dft", "energy_above_hull_meV_per_atom": 0, "magnetic_order": "ferromagnetic"}, "notes_on_the_results": {"notes": ["Its heat of solution on P is −0.44 eV, counted from Si (space group Fd-3m), so dissolving it gives off heat. That is for the growth of the host that favours the solute most, with a chemical potential, counted from the element at 0 K, of −1.21 eV for P, in equilibrium with elemental Fe and solid ZrP from the Materials Project. The heat would be 0.55 eV on Fe and 2.76 eV on Zr, in the growth that favours each. So those differences needn't be site preferences. The Si prefers the site of P to that of Fe by 1.03 eV where the host is grown poorest in P, the site of P to that of Fe by 0.87 eV where it is poorest in Fe, and the site of P to that of Fe by 0.93 eV where it is poorest in Zr. At saturation the heat on P is 0.48 eV, with chemical potentials, counted from the elements at 0 K, of −0.79 eV for Si and −1.09 eV for P, in equilibrium with solid ZrP from the Materials Project, solid ZrFe₅P₃ from our own calculations and solid Fe₁₃Si₂ (structure by analogy). That heat depends on how stable solid ZrFe₅P₃ and solid Fe₁₃Si₂ really are, for which only a predicted structure was used. The higher the heat at saturation, the less dissolves.", "With the Si on P, relaxing moves the nearest atoms: 6 Fe by 0.03 Å outwards. The Si ends 0.03 Å off the site, and as nearest neighbours has 6 Fe at 2.35 Å and 2 Zr at 2.81 Å. By the cell's stress and the host's bulk modulus, each atom of Si would swell the crystal by 2.2 Å³, or 17% of a mean atom's volume. The Si has next to no moment. It changes the crystal's net moment by −0.12 μB.", "On Fe the Si would change the volume by −3.5 Å³, and has 6 Fe at 2.32 to 2.55 Å and 3 P at 2.47 Å. On Zr it would change the volume by +2.8 Å³, ends 0.80 Å off the site, and has 3 P at 2.38 to 2.84 Å and 5 Fe at 2.48 to 2.50 Å.", "No site between the atoms was calculated. Each cell was relaxed again after the Si had been pushed 0.3 Å off its place, so that no symmetry could hold it. That lowered the cell's energy by 0.52 eV for the lone Si on Zr, and the results above are for that form. A lower form may still have been missed. Zero-point motion and the entropy of vibrations are left out."]}, "run_times": {"this_property": ["Choice of a supercell: 1 s on 16 vCPUs (Intel Xeon).", "r²SCAN single point, 7 runs (spin-polarised): from 19 s (14 atoms, 800 k-points) to 24 min (56 atoms, 200 k-points) on 16 vCPUs, summing to 40 min.", "r²SCAN relaxation in a fixed cell, 10 runs (56 atoms, 3×3×3 k-mesh, spin-polarised): from 38 s (4 steps) to 3.6 min (9 steps) on 16 vCPUs (AMD EPYC), summing to 21 min.", "Together these used 16 vCPU-hours.", "Its runs, timed or not, include those on the perfect crystal, but not any shared ones behind its elements' energies and its competing phases."]}}